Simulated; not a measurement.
{"capacitor": "A film of wurtzite Ga₀.₆₇Sc₀.₃₃N (0001), 8 cation planes thick, at the polar bulk's lattice, between Rh-ended RhAl(001) electrodes", "model": "It's a periodic stack at 0 K, which starts as one domain with abrupt, coherent interfaces, though the search may move their outermost anions. One slab of the electrode joins the film's top to the next image's bottom, which shorts the capacitor. The cell's area is 85.2 Å², each plane has 9 of the film's cations, and the electrodes are strained onto it. The alloy is one ordered arrangement, with the same composition in every layer, and its rarer cations in zigzag chains of neighbours across the film, so its gap can differ from a random alloy's. Unless a change is named, the film starts stoichiometric, in whole bilayers. Polarisation is counted from the flat, layered form's, so it points to the metal-polar face.", "method": "Plane-wave PAW DFT in VASP 6.6.1 at 520 eV, with 2 irreducible k-points, Gaussian smearing of 0.15 eV and no spin. For each face the learned potential PET-MAD proposed structures, from a basin-hopping search of the registry and the outermost atoms' places, at one orientation of the electrode. Where it found several low ones, they were ranked by three DFT steps each, in a film of 6 cation planes whose middle was held as in the bulk. The whole stack's atoms and its third cell vector were then relaxed in r²SCAN+rVV10, with PET-MAD proposing the steps. Every other method is a single point on that structure. A barrier is the distance from the Fermi level to the film's band edge, extrapolated to its outermost cations along the straight line of the electrostatic potential at its middle's atoms, whose slope is the field. In a polar (001) fluorite that line is fitted with a tail from each face, which falls to 31% a plane, so its field is the one that the middle would have without the faces' distortions. r²SCAN+rVV10's edges are those of a crystal that repeats the film's middle, on a Γ-centred mesh and without spin–orbit coupling. Each other method's edges are those, moved by its difference from r²SCAN+rVV10 in the bulk. r²SCAN+rVV10, PBEsol, LDA and RPBE, whose gaps are too small, are each self-consistent in the whole stack. The values with HSE06's edges keep r²SCAN+rVV10's potential and Fermi level in the stack. The polarisation is the Berry phase of the crystal that repeats the middle, and the displacement field adds the electrons' response to the film's field, by PBEsol's optical permittivity. A layer's offset is null where it lacks a fifth or more of the bulk's anions. A contact is a pair within 1.2 times the sum of its covalent radii, and isn't a bond where anions lie between two metals.", "known_errors": "These ideal interfaces miss our marks against measured ones, which are rough, oxidised and full of defects. Our 52 barriers with HSE06's edges are a mean of 0.6 eV (28%) off, counting three that we couldn't calculate as wholly wrong, and their changes between electrodes 0.47 eV (94%), with 71% of signs right. In GaN the Fermi level always came out too near the valence band, by up to 1.2 eV. In our own tests, HSE06 in the whole stack differed from its edges alone by a mean of 0.15 eV, and by up to 0.7 (25%). An electrode twice as thick moved two stacks' barriers by up to 0.07 eV (3%), and Quantum ESPRESSO matched VASP's PBEsol barriers to a mean of 0.01 eV (under 1%). The barriers' changes on switching also miss our mark. Eight are a mean of 0.7 eV (130%) from measured ones, which is worse than guessing no change. SrRuO₃'s screening length on BaTiO₃ is 2.1 and 3.4 times two measured ones. An electrode twice as thick moved two stacks' changes by 0.05 eV (14 and 10%). Faces of nearly the same energy can have very different barriers, and the search can miss a lower one. Between HfO₂, Hf₀.₅Zr₀.₅O₂ and ZrO₂ on one electrode, beyond the usual shift between those films, 30% of the barriers differed by over 0.25 eV (14% of their mean), and the worst by 2.5 eV, which can reverse the change on switching. So such a difference may come from the face that was found, and not from the film or electrode.", "numerical_checks": "The relaxation took 5 DFT points, and left a largest force of 0.022 eV/Å. A single point with spin ended with no moment over 0.05 µB. A finer k-mesh moves PBEsol's barriers by up to 0.010 eV (0.3% of its gap), and the voltage across the film from -0.458 to -0.446 V (by 3%).", "the_film's_bulk": {"lattice": "stress-free", "atoms_in_its_cell": 12, "that_cell's_r²SCAN+rVV10_edges_A": [5.725, 5.725, 5.174], "angles_deg": [90.0, 90.0, 120.0], "gaps_eV": {"r²SCAN+rVV10": 3.49, "PBEsol": 3.05, "LDA": 3.09, "RPBE": 3.19, "HSE06": 4.32}, "the_polar_phase's_r²SCAN+rVV10_polarisation_across_the_film_uC_per_cm2": 114.9, "its_PBEsol_optical_permittivity": 6.32}, "the_electrodes": {"crystal": "CsCl-type RhAl", "face": "Rh-ended RhAl(001)", "r²SCAN+rVV10_bulk_a_b_c_A": [2.975, 2.975, 2.975], "principal_strains_to_fit_the_film_percent": [0.0, -3.8], "atomic_planes": 7, "atoms_in_its_first_plane": {"Rh": 10}}, "on_switching": {"about": "The downward state is the upward one inverted. Each polarity has its own lowest interfaces, so these include any change in their bonding or registry, which a real electrode may not follow. The effective screening length is ε₀ times the barrier's change over the displacement field's, and is negative where that bonding outweighs the imperfect screening.", "either_electrode": {"electron_barrier_with_the_polarisation_pointing_away_less_towards_it_eV": {"r²SCAN+rVV10": 0.5, "PBEsol": 0.46, "LDA": 0.46, "RPBE": 0.47, "the_methods_agree_in_sign": "yes", "PBEsol_on_a_finer_k-mesh": 0.45}, "r²SCAN+rVV10_effective_screening_length_A": 0.02}}, "polarised_upwards": {"outcome": "It stays polar, with 98% of the bulk's polarisation across its middle.", "between_the_outermost_cation_planes_A": 18.14, "barriers_at_the_bottom_and_top_eV": {"HSE06's edges on r²SCAN+rVV10's line-up": {"for_electrons": [2.58, 2.08], "for_holes": [1.72, 2.22]}, "r²SCAN+rVV10": {"for_electrons": [2.25, 1.75], "for_holes": [1.22, 1.71]}, "PBEsol": {"for_electrons": [1.94, 1.49], "for_holes": [1.08, 1.54]}, "LDA": {"for_electrons": [2.0, 1.54], "for_holes": [1.07, 1.53]}, "RPBE": {"for_electrons": [2.05, 1.58], "for_holes": [1.11, 1.58]}, "PBEsol_on_a_finer_k-mesh": {"for_electrons": [1.93, 1.49], "for_holes": [1.09, 1.53]}}, "upward_field_in_the_film_MV_per_cm": {"r²SCAN+rVV10": -2.7, "PBEsol": -2.5, "LDA": -2.5, "RPBE": -2.6}, "r²SCAN+rVV10_in_the_middle": {"upward_polarisation_of_its_structure_at_no_field_uC_per_cm2": 112.8, "upward_displacement_field_uC_per_cm2": 111.2, "strain_across_the_film_percent": -0.2}, "r²SCAN+rVV10_cation_planes_from_the_bottom": {"height_A": [0.0, 2.59, 5.17, 7.75, 10.33, 12.92, 15.51, 18.14], "cations'_offset_above_their_layer's_anions_A": [0.54, 0.57, 0.57, 0.57, 0.57, 0.57, 0.57, 0.62], "that_offset_in_the_bulk_A": [0.58, 0.58, 0.58, 0.58, 0.58, 0.58, 0.58, 0.58], "states_at_the_Fermi_level_per_eV_and_cation": [0.041, 0.0053, 0.00082, 0.00018, 0.00056, 0.0056, 0.037, 0.091], "cations'_mean_Bader_charge_e": [1.68, 1.7, 1.7, 1.7, 1.7, 1.7, 1.69, 1.48]}, "r²SCAN+rVV10_interfaces": {"bottom": {"outermost_cations_to_the_electrode's_first_plane_A": 2.52, "that_plane's_buckling_A": 0.16, "outermost_non-metals'_heights_beyond_those_cations_A": {"N": [0.41, 0.42, 0.43, 0.54, 0.55, 0.56, 0.56, 0.6, 0.76]}, "contacts_from_the_film_to_the_electrode": [{"pair": "N–Rh", "per_nm2": 11.7, "shortest_and_mean_A": [2.02, 2.12]}, {"pair": "Ga–Rh", "per_nm2": 10.6, "shortest_and_mean_A": [2.73, 2.99]}, {"pair": "Sc–Rh", "per_nm2": 10.6, "shortest_and_mean_A": [2.76, 3.15]}], "Bader_charge_of_the_electrode's_nearer_half_e_per_nm2": 1.91, "outermost_non-metals'_mean_Bader_charges_e": {"N": -1.49}, "search": "Of 192 structures relaxed on PET-MAD, no other was distinct and low enough to try in DFT."}, "top": {"outermost_cations_to_the_electrode's_first_plane_A": 2.06, "that_plane's_buckling_A": 0.16, "outermost_non-metals'_heights_beyond_those_cations_A": {"N": [-0.85, -0.75, -0.72, -0.71, -0.69, -0.56, -0.55, -0.36, -0.36]}, "contacts_from_the_film_to_the_electrode": [{"pair": "N–Rh", "per_nm2": 2.3, "shortest_and_mean_A": [2.4, 2.4]}, {"pair": "Ga–Rh", "per_nm2": 21.1, "shortest_and_mean_A": [2.53, 2.73]}, {"pair": "Sc–Rh", "per_nm2": 14.1, "shortest_and_mean_A": [2.62, 3.08]}, {"pair": "Sc–Al", "per_nm2": 1.2, "shortest_and_mean_A": [3.49, 3.49]}], "Bader_charge_of_the_electrode's_nearer_half_e_per_nm2": -2.48, "outermost_non-metals'_mean_Bader_charges_e": {"N": -1.62}, "search": "PET-MAD relaxed 192 structures, and DFT tried 2. In J/m² over the chosen one they had 0.00, 0.13 in r²SCAN+rVV10, roughly, and 0.00, 0.23 on PET-MAD."}}, "r²SCAN+rVV10_structure": {"formula": "Sc24N72Ga48Rh40Al30", "cell_A": [[5.725, 0.0, 0.0], [-2.862, 14.874, 0.0], [-1.424, 2.667, 31.666]], "only_these_atoms_are_printed": "those from 0.7 Å inside the outermost cations' planes to 3.7 Å outside", "atoms_x_y_z_A": "Rh -1.13 11.61 -2.58; Rh 1.71 14.46 -2.55; Rh 1.74 2.72 -2.54; Rh -1.11 8.55 -2.54; Rh -1.12 14.60 -2.53; Rh 1.72 11.72 -2.53; Rh 1.74 5.80 -2.52; Rh 4.60 2.52 -2.51; Rh 4.62 5.53 -2.47; Rh 1.76 8.83 -2.42; N 1.75 13.05 -0.76; N 4.61 1.67 -0.60; N 1.82 6.50 -0.56; N -1.08 11.58 -0.56; N -1.04 8.08 -0.55; N 1.75 3.04 -0.54; N -0.93 14.75 -0.43; N 1.96 9.73 -0.42; N -0.91 4.90 -0.41; Sc -0.08 9.83 -0.05; Ga 2.81 11.47 -0.04; Sc 2.76 14.79 -0.03; Sc 2.78 4.76 -0.01; Ga -0.05 13.10 0.00; Ga -0.07 3.20 0.03; Ga 2.80 1.53 0.03; Ga 2.85 8.04 0.03; Ga -0.01 6.55 0.04; N 0.10 2.99 17.45; N 2.83 11.50 17.58; N 2.83 8.07 17.59; N 2.74 14.66 17.78; N 2.74 4.90 17.79; Sc -0.88 4.74 18.02; Sc -0.87 14.80 18.03; Ga -0.97 11.42 18.06; Ga -0.97 8.15 18.08; Sc 1.68 9.79 18.08; Ga 1.89 3.14 18.21; Ga 4.73 1.51 18.22; Ga 1.74 6.60 18.29; Ga 1.72 12.97 18.30; Rh 3.10 5.28 20.13; Rh 3.15 11.33 20.13; Rh -2.62 14.33 20.13; Rh 3.14 8.27 20.14; Rh 0.34 11.35 20.23; Rh 0.32 2.40 20.23; Rh 0.34 8.26 20.24; Rh 3.18 2.35 20.24; Rh 0.32 5.38 20.28; Rh 0.33 14.24 20.29; Al -1.12 9.81 21.52; Al 1.73 9.81 21.57; Al -1.16 12.79 21.58; Al -1.16 6.82 21.59; Al 1.72 0.89 21.60; Al 4.59 3.86 21.60; Al 1.73 3.85 21.65; Al 4.61 0.89 21.65; Al 1.76 6.84 21.66; Al 1.76 12.77 21.66"}}, "run_times": ["r²SCAN+rVV10 relaxation of the film's bulk crystal in VASP (12 atoms): 2,626 s on 32 vCPUs (AMD EPYC).", "r²SCAN+rVV10, PBEsol, LDA, RPBE, TASK band edges of the film's bulk crystal in VASP (12 atoms): 239 s on 32 vCPUs (AMD EPYC).", "HSE06 band edges of the film's bulk crystal in VASP (12 atoms): 3,749 s on 32 vCPUs (AMD EPYC).", "r²SCAN+rVV10 Berry phases and PBEsol optical permittivity of the film's bulk crystal in VASP (12 atoms): 886 s on 32 vCPUs (AMD EPYC).", "r²SCAN+rVV10 relaxation of an electrode's bulk crystal in VASP (2 atoms): 98 s on 16 vCPUs (AMD EPYC).", "search for an interface's structure with the learned potential PET-MAD, 2 runs (142 atoms): 583 to 806 s each on 32 vCPUs (Intel Xeon).", "first relaxation of a capacitor with the learned potential PET-MAD, 3 runs (178 to 214 atoms): 25 to 26 s each on 8 vCPUs (AMD EPYC, Intel Xeon).", "r²SCAN+rVV10 relaxation of a capacitor in VASP, with steps from PET-MAD, 3 runs (178 to 214 atoms): 3,778 to 6,816 s each on 32 vCPUs (AMD EPYC, Intel Xeon).", "r²SCAN+rVV10 single point of a capacitor in VASP, with Bader charges by critic2 (214 atoms): 2,166 s on 32 vCPUs (AMD EPYC).", "PBEsol, LDA, RPBE single points of a capacitor in VASP (214 atoms): 2,522 s on 32 vCPUs (AMD EPYC).", "PBEsol single point of a capacitor in VASP (214 atoms): 2,131 s on 32 vCPUs (AMD EPYC).", "r²SCAN+rVV10 single point of a capacitor with spin in VASP (214 atoms): 4,297 s on 32 vCPUs (AMD EPYC).", "r²SCAN+rVV10 band edges and Berry phase of a crystal that repeats the film's middle in VASP (12 atoms): 107 s on 32 vCPUs (AMD EPYC)."]}